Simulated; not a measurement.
{"formula": "Zr6VRh5", "space_group": "Immm", "property": "orbital make-up of the electronic states", "method": {"name": "r²SCAN, with Löwdin's projections of the states", "program": "our DFT code", "known_error": "In our tests on 61 crystals, our DFT code and VASP agreed within 0.05 eV on a centre and 1 point on a share nine times in ten, but another choice of orbitals often changes a share by 10 to 60% of itself, and typically moves a centre by 0.1 eV, or by 0.3 for an early metal's d and 0.7 for a metal's p."}, "notes": ["Our DFT code projects the states on free atoms' orbitals, made orthogonal by Löwdin's method, and our own script averages over energy, so counts and shares are approximate.", "A shell's centre is the mean energy of the middle 80% of its filled states, over all its element's atoms, and its marks are the means around their 10% and 90% points. Its count includes its share of the bonds, so a formally empty shell has one too.", "Energies are from the Fermi level, and states are counted down to −12 eV, or −17 for Zr 4d and V 3d. A shell may have gaps between its marks, so its centre is a mean and needn't be a level. Weight in a distant band can pull a mark far out, and the centre too.", "Densities of states are of both spins, and are converged to about 5%, except beside narrow peaks and in dips. Those at the Fermi level are averaged over about 0.1 eV, so beside a steep edge they take in its tail.", "The rest of the states lies in shells that aren't named, such as most elements' outer s, or in no orbital, as between the atoms. Most metals' empty p shells aren't projected on, so their neighbours' counts and shares take in part of that weight.", "The remaining notes are on the crystal's structure and ground state.", "r²SCAN can give a metal moments that are too large, or that the real one lacks, and can choose the wrong order."], "structure": {"cell": {"a": 4.639, "b": 6.561, "c": 14.096}, "sites": [["Zr", "4g", 0, 0.2573, 0], ["Zr", "8l", 0, 0.2479, 0.3313], ["V", "2b", 0, 0.5, 0.5], ["Rh", "2c", 0.5, 0.5, 0], ["Rh", "4i", 0, 0, 0.1516], ["Rh", "4j", 0.5, 0, 0.3279]], "relaxed_in": "r²SCAN", "starting_structure": "a calculated one from the Alexandria database"}, "values": {"filled_shells": {"Zr 4d": {"electrons_per_atom": 2.9, "centre_eV": -2.75, "lower_mark_eV": -4.5, "upper_mark_eV": -0.4}, "V 3d": {"electrons_per_atom": 3.8, "centre_eV": -1.77, "lower_mark_eV": -3.5, "upper_mark_eV": -0.7}, "Rh 4d": {"electrons_per_atom": 8.3, "centre_eV": -3.21, "lower_mark_eV": -4.4, "upper_mark_eV": -1.6}}, "states_at_the_fermi_level_per_eV_per_atom": 0.8, "mean_states_per_eV_per_atom_in_ranges_from_the_fermi_level": {"−1.5 to 0 eV": 0.63, "−0.3 to 0 eV": 0.8, "0 to 0.3 eV": 0.86, "0 to 1.5 eV": 1.16}, "shares_at_the_fermi_level_percent": {"Zr 4d": 50, "Rh 4d": 29, "V 3d": 7, "the rest": 13}, "states_at_the_fermi_level_per_eV_per_atom_of_its_element": {"Zr 4d": 0.81, "V 3d": 0.72, "Rh 4d": 0.56}}, "ground_state": {"method": "r²SCAN", "program": "our DFT code", "energy_above_hull_meV_per_atom": 55, "magnetic_order": "ferromagnetic"}, "notes_on_the_results": {"notes": ["Within 1.5 eV of the Fermi level the density of states, per eV and atom and averaged over about 0.1 eV, is highest (1.41) at +1.15 eV. Within 1.5 eV of the Fermi level it is lowest (0.37) at −0.75 eV."]}, "run_times": {"this_property": ["Our DFT code, r²SCAN single point with density of states (12 atoms, 8×8×8 k-mesh, 15×15×15 k-mesh for the density of states, spin-polarised): 3.9 min on 16 vCPUs (Intel Xeon)."]}}